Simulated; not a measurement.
{"step": "the N vacancy + H₂ → 2 H on its cations, in a cell of charge +1", "site": "a vacancy of N", "place": "1.3 Å into the GaN from interface 1, the Ga face, (0001), of GaN under SiO₂", "stack": "SiO₂ on the polar faces of GaN", "series": ["the reactions of one N vacancy (at N133, a vacancy of N) in a stack of SiO₂ on the polar faces of GaN, by the reagent", "the step the N vacancy + H₂ → 2 H on its cations, in a cell of charge +1, at the N vacancy of GaN in a stack of SiO₂ on the polar faces of GaN, by its depth at interface 1, the Ga face, (0001), of GaN under SiO₂"], "model": "The clean cell has 266 atoms and is 11.5 × 11.5 Å in the plane. It repeats 12 Å of GaN and 13 Å of amorphous SiO₂, with no vacuum. In the plane the GaN has r²SCAN's lattice constant (a = 3.184 Å). The film is one small, fully bonded network of about 2.3 g/cm³, which stands in for the glass. Interface 1 has 12 Ga–O bonds to the film. Interface 2 has seven N–Si and four N–Ga bonds to the film, with four Ga atoms in the film beside it. Both faces' bonding was chosen by counting electrons, to fill every bond and to offset the crystal's polarisation. The cell has one threefold Ga atom and three threefold O atoms. The cell is one of 48 networks that were annealed by switching bonds under a model of springs, with six H atoms on chosen sorts of site. The learned potential PET-MAD relaxed the lowest, and r²SCAN chose among eight for a low energy, a clean gap, a small field in the channel and a usual density. The cell was aged until 47 anneals and pushes with PET-MAD proposed nothing that r²SCAN put 0.01 eV lower. r²SCAN then relaxed its atoms and its period. A real interface has many local structures, and this is only one.", "method": "Plane-wave PAW DFT in our DFT code, with waves that fade out about a cutoff of 510 eV and end at 561, the one k-point (¼, ¼, ¼) and 0.01 eV of Gaussian smearing. A model of springs sketched routes for this step, with its possible partners and the sides from which they meet. A learned potential followed those, and proposed 3 routes. The meta-GGA r²SCAN took a single point at each one's top, and relaxed the ends of the lowest 2, with all atoms free in a fixed lattice. It ran a climbing-image nudged elastic band of five inner images on 1 of them. That path dipped under an end, so it was run again from the dip. The screened hybrid HSE06 then relaxed that route's ends and band again. The values in the double range-separated hybrid HISS are single points on HSE06's structures. A charge's periodic images are removed by this study's own solution of Komsa and Pasquarello's model for layered dielectrics. A band edge is the bulk's in the same functional, lined up by the potential in its layer. Every functional's start, top and end were solved with a search for lower electronic states. This is one step at one site of one model, and another mechanism can be lower. The energies have no vibrations, tunnelling or temperature.", "known_errors": "Against 10 measured activation energies of H₂'s reaction with dangling bonds and of the H's loss, with zero-point terms, HSE06 was 0.35 eV off on average (16% of their size). That missed our marks, but beat predicting no change between like cases. The others' mean misses were: HISS 0.36 eV (17%), r²SCAN 0.39 eV (18%). At the Si and Ge of a channel, its barriers counted from H₂ in the gas were on average 0.33 eV too low (21%), and its energies to free an H atom 0.48 eV too high (18%). Some of the measured barriers count from H₂ dissolved in the oxide, which could move that first error by 0.1 eV (6%) either way. Those are all in Si, SiGe, SiC or SiO₂, and no other material's, passivant's or step's energy was checked. In 162 cases drawn at random, a wider search from another seed found a top over 0.1 eV lower in r²SCAN for 11, by up to 1.05 eV (65% of its barrier). In 124 cases, VASP's r²SCAN barrier on the same structures differed by 0.01 eV on average (0.9%).", "conventions": "The reaction energy is the end's less the start's. Each is this route's own local minimum, with the reactants or the products side by side, and their lowest form can lie well under it. Atoms keep their numbers in the clean stack, but for added ones and the site's own H, which follow those, and z runs across the layers. Each near atom is given in one periodic image, so a bond may cross the cell's edge. An IAO charge is an atom's charge in our DFT code's intrinsic atomic orbitals. This thin cell's gap is wider than the bulk's, so it can hold a carrier on atoms that it would leave in a thick layer.", "bonds_in_HSE06": {"broken": ["Ga118–Ga149", "H267–H268"], "formed": ["Ga118–H268", "Ga149–H267"]}, "barrier_eV": {"HSE06": 1.34, "HISS": 1.48, "r²SCAN": 1.26}, "reverse_barrier_eV": {"HSE06": 1.92, "HISS": 2.22, "r²SCAN": 1.87}, "reaction_energy_eV": {"HSE06": -0.59, "HISS": -0.74, "r²SCAN": -0.61}, "agreement_of_the_functionals": {"spread_of_the_barrier": "0.22 eV, or 16% of HSE06's barrier", "all_give_the_reaction_energy_one_sign": true}, "paths": {"HSE06": {"distance_along_it_angstrom": [0.0, 2.51, 4.06, 5.27, 7.6, 9.29, 11.25], "uncorrected_energy_eV": [0.0, 0.25, 0.64, 0.75, 1.33, -0.33, -0.58], "lengths_angstrom": {"Ga118–Ga149": [2.66, 3.0, 3.77, 3.78, 3.86, 3.59, 3.48], "Ga118–H268": [4.45, 5.24, 5.14, 4.48, 2.97, 1.76, 1.74], "Ga146–H267": [4.1, 5.01, 4.79, 4.01, 2.93, 3.42, 3.26], "Ga147–H267": [3.92, 3.96, 4.11, 3.51, 2.64, 2.96, 3.08], "Ga149–H267": [2.15, 2.68, 2.3, 2.08, 1.69, 1.52, 1.52], "H267–H268": [0.76, 0.75, 0.75, 0.77, 0.92, 2.64, 2.62]}}, "r²SCAN": {"distance_along_it_angstrom": [0.0, 2.07, 3.55, 5.24, 7.42, 9.23, 11.25], "uncorrected_energy_eV": [0.0, 0.24, 0.43, 0.74, 1.26, -0.39, -0.6], "lengths_angstrom": {"Ga118–Ga149": [2.64, 2.85, 3.4, 3.79, 3.87, 3.56, 3.5], "Ga118–H268": [4.45, 5.18, 5.29, 4.44, 3.05, 1.78, 1.74], "Ga146–H267": [4.11, 4.97, 4.96, 4.05, 2.97, 3.46, 3.26], "Ga147–H267": [3.91, 4.07, 4.08, 3.48, 2.65, 2.96, 3.09], "Ga149–H267": [2.16, 2.77, 2.42, 2.05, 1.7, 1.52, 1.52], "H267–H268": [0.76, 0.75, 0.75, 0.77, 0.9, 2.66, 2.65]}}}, "hydrogen's_vibrations_in_r²SCAN": {"moving_atoms_with_all_others_held": ["H267", "H268"], "harmonic_modes_per_cm": {"start": [256, 298, 386, 622, 655, 4096], "top": ["286i", 617, 889, 970, 1321, 2182], "end": [457, 657, 707, 751, 1259, 2105]}, "zero_point_energy_to_add_eV": {"barrier": {"H": -0.021, "D": -0.015}, "reverse_barrier": {"H": 0.003, "D": 0.002}, "reaction_energy": {"H": -0.023, "D": -0.017}}}, "rates": {"about": "Estimates as (kT/h) exp(−barrier/kT), with any zero-point term above, and with no entropy or tunnelling. They are for atoms that already lie as at that end, so the supply of a reactant isn't in them. A barrier under 0.15 eV has none, nor has a path with no top between its ends, or an end that is held or that lies over a dip. The isotope ratio is from the harmonic partition functions of the modes above. An error of 0.1 eV is a factor of 18 at 125 °C, and of 6 at 400 °C.", "forward at 125 °C": {"log10_per_second": {"HSE06": -3.8, "HISS": -5.5, "r²SCAN": -2.8}, "spread_in_decades": 2.7, "rate_over_that_with_D_for_every_moving_H": 2.1}, "forward at 400 °C": {"log10_per_second": {"HSE06": 3.3, "HISS": 2.2, "r²SCAN": 3.9}, "spread_in_decades": 1.7, "rate_over_that_with_D_for_every_moving_H": 2.0}, "reverse at 125 °C": {"log10_per_second": {"HSE06": -11.4, "HISS": -15.2, "r²SCAN": -10.8}, "spread_in_decades": 4.4, "rate_over_that_with_D_for_every_moving_H": 1.2}, "reverse at 400 °C": {"log10_per_second": {"HSE06": -1.3, "HISS": -3.5, "r²SCAN": -0.9}, "spread_in_decades": 2.6, "rate_over_that_with_D_for_every_moving_H": 1.3}}, "electrons_in_HSE06": {"gap of GaN, eV": 3.21, "start": {"iao_charges": {"H267": 0.08, "H268": 0.08, "Ga149": 0.55, "Ga147": 0.98, "Ga146": 0.94, "Ga118": 0.62}, "localised orbitals over the valence edge of GaN": [{"eV": -0.15, "spin": "both", "filling": 1.0, "largest_shares": {"Ga149": 0.2, "Ga118": 0.13, "N123": 0.08, "N104": 0.07}}, {"eV": 3.82, "spin": "both", "filling": 0.0, "largest_shares": {"Ga118": 0.17, "Ga149": 0.16, "Ga146": 0.05, "H268": 0.05}}]}, "top": {"iao_charges": {"H267": 0.01, "H268": 0.07, "Ga149": 0.75, "Ga147": 0.78, "Ga146": 0.81, "Ga118": 0.69}, "localised orbitals over the valence edge of GaN": [{"eV": 0.18, "spin": "both", "filling": 1.0, "largest_shares": {"H268": 0.15, "Ga118": 0.1, "H267": 0.09, "Ga147": 0.09}}, {"eV": 3.14, "spin": "both", "filling": 0.0, "largest_shares": {"Ga118": 0.16, "H268": 0.1, "Ga149": 0.09, "H267": 0.06}}]}, "end": {"iao_charges": {"H267": -0.04, "H268": -0.17, "Ga149": 0.74, "Ga147": 1.01, "Ga146": 0.95, "Ga118": 0.75}, "localised orbitals over the valence edge of GaN": [{"eV": 4.01, "spin": "both", "filling": 0.0, "largest_shares": {"H268": 0.1, "Ga144": 0.09, "Ga146": 0.08, "Ga118": 0.05}}]}}, "ends_in_HSE06": {"start": [{"atom": "H267", "bonds_angstrom": {"H268": 0.765}}, {"atom": "H268", "bonds_angstrom": {"H267": 0.765}}, {"atom": "Ga149", "bonds_angstrom": {"N123": 1.918, "N135": 1.944, "Ga118": 2.657}, "bond_angles_degrees": [101.4, 105.1, 107.5]}, {"atom": "Ga147", "bonds_angstrom": {"O241": 1.817, "N131": 1.923, "N134": 1.927, "O261": 2.181}, "bond_angles_degrees": [75.9, 82.2, 106.4, 114.9, 116.7, 128.1]}, {"atom": "Ga146", "bonds_angstrom": {"O247": 1.75, "N128": 1.889, "N130": 1.89}, "bond_angles_degrees": [107.6, 120.5, 123.5]}, {"atom": "Ga118", "bonds_angstrom": {"N102": 1.94, "N101": 1.943, "N104": 1.955, "Ga149": 2.657}, "bond_angles_degrees": [74.6, 107.9, 108.9, 111.1, 123.4, 123.7]}], "end": [{"atom": "H267", "bonds_angstrom": {"Ga149": 1.522}}, {"atom": "H268", "bonds_angstrom": {"Ga118": 1.737}}, {"atom": "Ga149", "bonds_angstrom": {"H267": 1.522, "N123": 1.891, "N135": 1.919}, "bond_angles_degrees": [109.5, 116.4, 133.9]}, {"atom": "Ga147", "bonds_angstrom": {"O241": 1.808, "N131": 1.926, "N134": 1.93, "O261": 2.155}, "bond_angles_degrees": [76.5, 83.4, 108.2, 113.6, 119.0, 127.3]}, {"atom": "Ga146", "bonds_angstrom": {"O247": 1.75, "N128": 1.893, "N130": 1.896}, "bond_angles_degrees": [106.3, 120.0, 120.1]}, {"atom": "Ga118", "bonds_angstrom": {"H268": 1.737, "N101": 1.921, "N104": 1.925, "N102": 1.925}, "bond_angles_degrees": [99.6, 109.5, 110.4, 111.4, 111.9, 113.8]}]}, "near_atoms_in_HSE06_angstrom": {"start": {"H268": [0.81, 0.61, 1.32], "H267": [1.57, 0.6, 1.29], "Ga149": [1.18, 0.28, -0.8], "Ga147": [-2.02, 1.52, 0.03], "Ga146": [-0.92, -2.27, -0.26], "O247": [-0.45, -1.9, 1.39], "O241": [-1.41, 1.3, 1.73], "N135": [1.85, 2.09, -1.03], "Ga118": [-0.37, -0.17, -2.91], "N123": [2.64, -0.92, -1.14], "Si201": [0.92, -2.14, 2.25], "O152": [2.2, -2.19, 1.31], "N134": [-1.22, 2.93, -1.0], "O260": [0.9, -0.91, 3.32], "N130": [0.45, -3.33, -1.02], "Ga148": [2.2, -2.66, -0.43], "H155": [4.24, -0.54, 1.22], "N131": [-3.49, 0.62, -0.82], "N104": [1.37, 0.35, -3.64], "N128": [-2.71, -2.49, -0.8], "Ga120": [1.83, 2.14, -3.0], "Si204": [-2.0, 2.67, 2.43], "N102": [-1.72, 1.08, -3.54], "Ga108": [2.7, -0.94, -3.05], "N101": [-0.88, -1.95, -3.51], "Ga141": [4.37, -0.44, -0.3], "Ga142": [3.57, 2.56, -0.21], "O261": [-2.88, 3.2, 1.13], "Ga139": [-2.63, 4.2, -0.4], "O154": [3.9, 2.15, 1.52], "Ga145": [0.02, -5.13, -0.4], "Ga144": [-4.88, 1.92, -0.65], "Ga86": [-0.87, -1.95, -5.5]}, "top, those over 0.1 Å from the start": {"H268": [0.0, 0.0, 0.0], "H267": [0.48, 0.18, 0.76], "Ga149": [1.99, 0.33, 0.0], "Ga147": [-1.77, 1.13, -0.23], "Ga146": [-0.96, -2.12, -0.35], "O247": [-0.55, -2.08, 1.37], "O241": [-1.6, 1.4, 1.56], "N135": [1.91, 2.07, -0.87], "Ga118": [-0.47, -0.23, -2.92], "O152": [2.1, -2.02, 1.22], "O260": [0.82, -0.79, 3.18], "H155": [3.39, 0.2, 0.93], "N104": [1.27, 0.31, -3.57], "Ga120": [1.79, 2.05, -2.89], "Si204": [-1.85, 2.84, 2.28], "Ga141": [4.38, -0.44, -0.48], "Ga142": [3.68, 2.66, -0.19], "O261": [-2.73, 3.79, 1.33], "O154": [4.07, 2.43, 1.56]}, "end, those over 0.1 Å from the start": {"H268": [-0.44, -0.44, -1.28], "H267": [0.66, 0.33, 0.96], "Ga149": [1.61, 0.39, -0.23], "O247": [-0.5, -2.01, 1.38], "Ga118": [-0.4, -0.23, -3.01]}}, "run_times": ["r²SCAN relaxation in our DFT code (266 atoms): 59 s on 16 vCPUs (AMD EPYC).", "r²SCAN single point with a search for lower states in our DFT code, 4 runs (266 to 267 atoms): 175 to 227 s each on 16 vCPUs (AMD EPYC, Intel Xeon).", "sketches of the reaction's routes from a model of springs: 5 s on 2 vCPUs (AMD EPYC).", "searches for saddles and their ends with a learned potential, and not DFT (267 atoms): 117 s on one shared H100.", "r²SCAN single point in our DFT code, 3 runs (267 atoms): 57 to 81 s each on 16 vCPUs (AMD EPYC, Intel Xeon).", "r²SCAN relaxation of a reaction's end in our DFT code, 6 runs (267 atoms): 90 to 250 s each on 16 vCPUs (AMD EPYC, Intel Xeon).", "r²SCAN elastic band in our DFT code, 2 runs (267 atoms): 1,292 to 2,703 s each on 16 vCPUs (AMD EPYC, Intel Xeon).", "HSE06 relaxation in our DFT code (266 atoms): 371 s on 16 vCPUs (AMD EPYC).", "HSE06 single point with a search for lower states in our DFT code, 4 runs (266 to 267 atoms): 35 to 41 s each on one H200.", "HSE06 relaxation of a reaction's end in our DFT code, 2 runs (267 atoms): 15 to 16 s each on one H200.", "HSE06 elastic band in our DFT code (267 atoms): 156 s on one H200.", "HISS single point with a search for lower states in our DFT code, 4 runs (266 to 267 atoms): 51 to 93 s each on one H200.", "r²SCAN displacements of hydrogen in our DFT code, 3 runs (267 atoms): 292 to 550 s each on 16 vCPUs (AMD EPYC, Intel Xeon)."]}